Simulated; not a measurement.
{"formula": "AlIrBr6", "space_group": "C2", "property": "one free layer's structure and bands, and the energy to peel it off the crystal", "method": {"name": "r²SCAN+rVV10, with HSE06 for the gap that is marked so", "program": "dft", "known_error": "In our tests its exfoliation energies lay within the wide scatter of measurements for three crystals and 35% under the one measurement for a fourth, the gaps of 11 monolayers were on average a fifth narrower than tunnelling spectra give on a substrate (which itself narrows them), and the ionisation energies of three dichalcogenides were within 0.15 eV of the usual values on a substrate, so that with the narrow gaps their affinities came out 0.4 to 0.6 eV too large, while wide-gap BN's ionisation energy was 1.5 eV too small. Those tests were all without HSE06."}, "notes": ["The layer's other figures leave out spin–orbit coupling.", "The shortest contact between the crystal's layers is Br–Br.", "The layer was relaxed with about 14 Å of vacuum between its images, keeping its symmetry, and wasn't tested for distortions or unstable vibrations. Its cell is converged to about 0.3% by its stress, with any steps made between relaxations in fixed cells.", "The space group and the ground state are the bulk crystal's, as are the sizes of the errors in the later notes, though their warnings about the method hold for the layer too.", "The remaining notes are on the crystal's structure and ground state.", "In our tests on compounds of Rh, Ir, Pd, Pt or Au with oxygen or a halogen, the gap in r²SCAN+rVV10 was typically 30 to 50% narrower than HSE06's, which may itself be too wide."], "caution": "Some of these results are doubtful; see the notes after them.", "structure": {"free_layer": {"layer_group_in_its_standard_setting": "p312", "cell": {"a": 6.327, "b": 6.327, "gamma": 120.0}, "columns": ["element", "x", "y", "height_Å"], "atoms": [["Al", 0.3333, 0.6667, 0.0], ["Ir", 0.0, 0.0, 0.0], ["Br", 0.019, 0.6869, -1.421], ["Br", 0.3131, 0.3321, -1.421], ["Br", 0.6679, 0.981, -1.421], ["Br", 0.019, 0.3321, 1.421], ["Br", 0.3131, 0.981, 1.421], ["Br", 0.6679, 0.6869, 1.421]], "relaxed_in": "r²SCAN+rVV10"}, "bulk_crystal": {"cell": {"a": 6.329, "b": 10.954, "c": 6.439, "beta": 108.27}, "sites": [["Al", "2a", 0, 0, 0], ["Ir", "2a", 0, 0.3335, 0], ["Br", "4c", 0.2211, 0.1674, 0.2335], ["Br", "4c", 0.2494, 0.3424, 0.7687], ["Br", "4c", 0.2482, 0.4908, 0.2311]], "relaxed_in": "r²SCAN+rVV10", "starting_structure": "a guess, made by putting other elements into another crystal's structure, and relaxing or resizing it with learned potentials"}}, "values": {"exfoliation_energy_meV_per_Å2": 13.7, "exfoliation_energy_meV_per_atom": 59, "layer_band_gap_eV": 2.52, "layer_gap_is_direct": null, "layer_least_direct_gap_eV": 2.53, "layer_least_direct_gap_at": "a point 0.6 of the way from Γ to K", "layer_band_gap_hse06_eV": 3.58, "layer_band_gap_with_spin_orbit_eV": 2.37, "layer_ionisation_energy_eV": 6.4, "layer_electron_affinity_eV": 3.88, "layer_magnetic_order": "none", "layer_thickness_between_outermost_nuclei_Å": 2.84, "layer_strain_when_freed_percent": 0.0, "layer_spacing_in_the_crystal_Å": 6.11, "shortest_contact_between_layers_Å": 3.82}, "ground_state": {"method": "r²SCAN+rVV10", "program": "dft", "energy_above_hull_meV_per_atom": 0, "magnetic_order": "none"}, "notes_on_the_results": {"notes": ["The layer's gap comes out indirect, with its valence top at M and its conduction bottom at a point 0.6 of the way from Γ to K, but by under 0.1 eV, too little for the method to settle.", "In HSE06, by the DFT code, at the same positions and without spin–orbit coupling, the layer's gap is 3.58 eV, direct or nearly so. The crystal's gap in HSE06 is 3.21 eV.", "In the DFT code's r²SCAN+rVV10, the layer's gap is 2.37 eV with spin–orbit coupling and 2.52 eV without."]}, "run_times": {"this_property": ["r²SCAN+rVV10 single point, 10 runs (8 atoms): from 10 s to 17 s (both of those: 80 k-points) on 4 vCPUs (Intel Xeon), summing to 2.2 min.", "r²SCAN+rVV10 relaxation in a fixed cell, 2 runs (8 atoms, 16 k-points, cell with vacuum): 12 s (3 steps) and 13 s (4 steps) on 4 vCPUs (Intel Xeon).", "r²SCAN+rVV10 single point with band energies, 6 runs (8 atoms, 16 k-points, cell with vacuum): from 16 s (bands at 11 k-points) to 27 s (bands at 24 k-points) on 4 vCPUs (Intel Xeon), summing to 2.1 min.", "HSE06 single point with band energies (8 atoms, 32 k-points, bands at 2 k-points, cell with vacuum): 32 s on 32 vCPUs (Intel Xeon).", "HSE06 single point with band energies (8 atoms, 45 k-points, bands at 8 k-points): 17 s on 16 vCPUs (Intel Xeon).", "r²SCAN+rVV10+SOC single point with band energies, 2 runs (8 atoms, 12 k-points, cell with vacuum): 14 s (bands at 10 k-points) and 14 s (with a search for the band edges over many further k-points) on 16 vCPUs (Intel Xeon).", "Together these used 48 vCPU-minutes."]}}